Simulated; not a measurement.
{"formula": "Se2O5", "space_group": "P2_1/c", "property": "lattice thermal conductivity", "of": {"temperature_K": 600}, "method": {"name": "the phonons' Boltzmann equation by relaxation times, with three-phonon and isotope scattering, and wave-like tunnelling between branches, on forces from r²SCAN+rVV10", "program": "The DFT code and phono3py 4.13, with our own scripts for the force constants", "known_error": "In our tests near 300 K, some in PBEsol, crystals that were too anharmonic for this method or had imaginary modes came out at 0.3 to 4 times the measured value."}, "notes": ["An element's sites are numbered in the order in which the structure lists them.", "Wavevectors q are in the reciprocal axes of the conventional cell.", "The remaining notes are on the crystal's structure and ground state.", "The gap in r²SCAN+rVV10 is typically 20 to 30% too narrow, by our tests."], "caution": "Some of these results are doubtful; see the notes after them.", "values": {"conductivity_W_per_m_K": null}, "structure": {"cell": {"a": 4.494, "b": 6.956, "c": 13.59, "beta": 92.37}, "sites": [["Se", "4e", 0.0015, 0.2033, 0.1291], ["Se", "4e", 0.1483, 0.2483, 0.8618], ["O", "4e", 0.2082, 0.6098, 0.8777], ["O", "4e", 0.2073, 0.154, 0.0384], ["O", "4e", 0.2062, 0.7567, 0.6408], ["O", "4e", 0.2332, 0.5167, 0.3446], ["O", "4e", 0.2476, 0.2103, 0.2294]], "relaxed_in": "r²SCAN+rVV10", "starting_structure": "a measured one from the Crystallography Open Database"}, "ground_state": {"method": "r²SCAN+rVV10", "program": "dft", "energy_above_hull_meV_per_atom": 81, "magnetic_order": "none"}, "notes_on_the_results": {"notes": ["The conductivity isn't settled, since the fitted force constants give imaginary phonons, among them one of 11i cm⁻¹ at q = (0, 1/6, 0) (in the Brillouin zone of P2_1/c), with 53% of its kinetic energy on Se (30% on Se1 and 24% on Se2) and 47% on O (14% on O1 and 10% on O5), so the crystal may be unstable at 0 K in this method, though the error from the fit or the k-points can be as large in a soft mode.", "With the imaginary modes simply left out, phono3py gives 0.71 W/(m K) at 600 K, as a mean over directions, with principal values from 0.47 to 0.93. That is by relaxation times and tunnelling, and without four-phonon scattering. It may be far off, and counts as no value. In our test in DFT, five real crystals with modes of up to 110i cm⁻¹ came out at 0.3 to 1.9 times their measured conductivities.", "In its harmonic spectrum, by frozen waves, a mode at Γ or on the zone's boundary is too soft, beside the calculation's noise, to be sure of its frequency or that it's real.", "The remaining notes are on the crystal's structure and ground state.", "Learned potentials relaxed some other structures of this formula and put them higher, and DFT didn't calculate them, so one may still be lower."]}, "run_times": {"this_property": ["Drawing of randomly displaced supercells: 2 s on 4 vCPUs (AMD EPYC).", "r²SCAN+rVV10 single point, 74 runs: from 10 s (84 atoms, 3 k-points) to 45 s (140 atoms, 6 k-points) on 16 vCPUs (AMD EPYC), summing to 22 min.", "r²SCAN DFPT permittivity and Born charges with their ground state (28 atoms, 24 k-points, further k-points of its own for the field's response): 5 s on one H100 GPU.", "phono3py, harmonic phonons, after a fit of force constants to given forces (28 atoms, 189 q-points): 3.5 min on 16 vCPUs (AMD EPYC).", "phono3py, phonon Boltzmann transport by relaxation times with three-phonon scattering, after a fit of force constants to given forces (28 atoms, 189 q-points): 5.8 min on 16 vCPUs (AMD EPYC).", "Together these used 8.4 vCPU-hours and 5 s of an H100."]}}